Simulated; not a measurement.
{"formula": "HgCdGe2O6", "space_group": "C2/c", "property": "spin–orbit splittings at the band edges", "method": {"name": "r²SCAN with spin–orbit coupling", "program": "dft", "known_error": "In our tests on 11 semiconductors with no atom heavier than tellurium, r²SCAN's split-off energies were typically 5% under the measured ones (in Carrier and Wei, arXiv:cond-mat/0403409), while its gaps are usually too narrow, and its spin splittings have had only one test against measurement (Sakano et al., arXiv:1205.3005)."}, "notes": ["The bands, and so the gap, were made self-consistent with spin–orbit coupling, with no atom moved.", "The crystal has an inversion, which with time reversal keeps every level twofold, so no band's spins are split.", "Coordinates of k are in the reciprocal axes of the conventional cell.", "The remaining notes are on the crystal's structure and ground state.", "The gap of an oxide of Zn, Cd, In or tetravalent Sn in r²SCAN is often half the real one."], "structure": {"cell": {"a": 10.456, "b": 9.951, "c": 5.617, "beta": 109.03}, "sites": [["Hg", "4e", 0, 0.221, 0.25], ["Cd", "4e", 0, 0.5981, 0.25], ["Ge", "8f", 0.2, 0.0801, 0.7428], ["O", "8f", 0.125, 0.4218, 0.1515], ["O", "8f", 0.124, 0.2341, 0.6247], ["O", "8f", 0.1375, 0.0368, 0.991]], "relaxed_in": "r²SCAN", "starting_structure": "a calculated one from the Alexandria database"}, "values": {"r²SCAN_gap_without_the_coupling_eV": 2.06, "r²SCAN_gap_with_the_coupling_eV": 2.04, "valence_top_at": "near k = (0.08, 0, −0.38)", "conduction_bottom_at": "Γ", "valence_spin_splitting_meV": 0, "valence_spin_splitting_coefficient_α_eV_Å": 0, "conduction_spin_splitting_meV": 0, "conduction_spin_splitting_coefficient_α_eV_Å": 0}, "ground_state": {"method": "r²SCAN", "program": "dft", "energy_above_hull_meV_per_atom": 1, "magnetic_order": "none"}, "notes_on_the_results": {"notes": ["Without the coupling, neither edge is a threefold level that lies clear of the other bands, so no split-off energy is given."]}, "run_times": {"this_property": ["r²SCAN+SOC single point with band energies (20 atoms, 36 k-points, with a search for the band edges over many further k-points): 17 s on 16 vCPUs (Intel Xeon)."]}}